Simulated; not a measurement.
{"step": "Co(tmeda)Cl2* + H* → Co(tmeda)Cl* + HCl*", "abbreviations": {"tmeda": "tetramethylethylenediamine, C6H16N2"}, "face": "CoAl(110)", "about": "Part of a network of reactions for the thermal atomic layer deposition of CoAl on itself. The slab was cut from the crystal at rev-vdW-DF2's lattice (a = 2.839 Å), and is 6.2 Å thick, with its lowest 50% of atoms held and Al and Co outermost. It's the face that NiAl and RhAl have lowest in rev-vdW-DF2, and its surface energy is 5% above that of CoAl's own lowest, (210), at the middle of the film's range of chemical potentials. In rev-vdW-DF2's tests of this slab with Cl, CO and an adatom, a finer k-mesh than the energies' moved an energy of adsorption by up to 0.02 eV (0.8%), a wider cell (where the site was the same) by 0.006 eV (0.3%), and more held layers by 0.04 eV (1.9%), where the percentages are of those energies' mean size. The clean slab has no moment in rev-vdW-DF2, but r²SCAN+rVV10 has a magnetic state that is 41 meV an atom lower, which isn't used.", "method": "Plane-wave PAW DFT in our DFT code. rev-vdW-DF2 made the structures and vibrations, from starts that learned potentials proposed, and r²SCAN+rVV10, optB88-vdW and RPBE are single points on those structures. optB88-vdW is close kin to rev-vdW-DF2, so their agreement shows little, and RPBE has no dispersion, so it binds large fragments too weakly. A star marks what is adsorbed. Each fragment is alone in its cell on a clean face, where a film that grows is crowded and rough. Energies are electronic, with no zero-point energy unless they say so. The slab is Al56Co56, with its lowest 56 atoms held, in a cell of 1.60 nm² by 25 Å, with a dipole correction. Its k-mesh is 2×2 shifted for structures and 2×2 shifted for energies, which are extrapolated from a Gaussian smearing of 0.2 eV. Each energy had a search for lower electronic states. rev-vdW-DF2's also tested for a magnet, and the other methods have spin only where it found one. Wavenumbers are with the slab held still, so by the reduced mass the stretch of a bond to one of its atoms is too low, by up to about half where that atom is much the lighter. Reactants and products are each at their lowest found, and apart, from runs that aren't among those timed here. For a metal complex that any cycle doses, a whole silane, H2, O2, O3 and N2O, that is only among the forms in which it lands from the gas. Atoms count as bonded within 1.22 times the sum of their covalent radii plus 0.1 Å, and hollows of different stacking aren't told apart.", "search": "The learned potential PET-MAD began 36 scans and 80 guesses with the bonds half made, and refined the lowest. Another learned potential climbed from 32 copies of the lowest tops. DFT tried 1 of the lowest paths, and a lower one may exist. Moves between sites and conformers are taken to be faster than the step. One calculator jumped between all these structures, which is the likely cause of any warning on its trajectory's energy.", "known_errors": ["Against 15 barriers of small molecules on Ru, Rh, Ir and NiAl, derived from measurements (three are those of functionals that match molecular beams, one of them RPBE), the mean absolute error was 0.41 eV (46% of the mean size) in rev-vdW-DF2, 0.50 (55%) in r²SCAN+rVV10, 0.35 (39%) in optB88-vdW and 0.16 (18%) in RPBE. On average rev-vdW-DF2 put the 7 from the gas 0.56 eV (77%) too low, the 5 splittings on the surface 0.29 eV (31%) too low and the 3 recombinations 0.28 eV (22%) too high. In rev-vdW-DF2, 29 differences between them of over 0.2 eV (0.87 on average) were 58% off, and 86% had the right sign. So rev-vdW-DF2 missed our pass mark (0.2 eV and 25%, with differences under 50% off and 85% right in sign). RPBE met it. Trends between faces are barely tested. No measured case had a halogen, a precursor or a large ligand, or was on Mo or a silicide.", "In all 26 whole reactions that were checked against tabulated enthalpies (of metal halides, carbonyls and RuO₄), all four methods put the way from the gaseous precursor to the film too far uphill, by a mean 1.6 to 1.9 eV a molecule (47% to 57% of the mean size). Their spread doesn't show this error, and how it's shared among the steps is unknown.", "A random 162 steps were searched again on PET-MAD alone, about three times as hard and from another seed. In rev-vdW-DF2 its top was over 0.1 eV lower (about 14% of a typical barrier) in 24, and that much higher in 11. Only 10 of the lower ones were converged saddles that lead to the products, and those were at most 0.5 eV lower.", "As a test of the program alone, VASP made r²SCAN+rVV10 single points on the same structures for 1099 steps of smaller fragments without spin. Its barriers differed from our DFT code's by a mean 0.004 eV (0.6% of their mean size), and by at most 0.03."], "outcome": "On the lowest proposed path DFT couldn't converge this step's saddle, so the barrier is only an estimate, which may be too high or too low. The top is no stationary point: DFT relaxed it with its reacting coordinates held where PET-MAD's path was highest, and with springs on any other bond within the adsorbate that was about to part. ", "reaction_energy_eV": {"rev-vdW-DF2": 1.06, "optB88-vdW": 1.02, "RPBE": 0.78, "signs": "agree"}, "in_rev-vdW-DF2": {"apart": {"Co(tmeda)Cl2*": "Co to 1 Al and 1 Co; Cl to 2 Al and 1 Co; Cl to 1 Co", "H*": "H to 2 Co", "Co(tmeda)Cl*": "Co to 2 Al and 1 Co; Cl to 1 Co", "HCl*": "no bond to the slab"}, "at_the_top": {"bonds_to_the_slab_Å": {"Co1–Al(s)": [2.41, 2.47], "Co1–Co(s)": [2.62], "Cl26–Co(s)": [2.39], "Cl27–Co(s)": [2.35]}, "own_bonds_Å": {"Co1–N6": 2.29, "C2–N6": 1.48, "N6–C7": 1.47, "N6–C11": 1.48, "C11–C14": 1.51, "Co1–N17": 2.19, "C14–N17": 1.48, "N17–C18": 1.49, "N17–C22": 1.48, "Co1–Cl27": 2.31}, "bader_charge_e": -0.56, "bader_charges_e": {"Co1": -0.01, "C2": 0.29, "N6": -0.94, "C7": 0.29, "C11": 0.31, "C14": 0.31, "N17": -0.93, "C18": 0.29, "C22": 0.28, "Cl26": -0.37, "Cl27": -0.58}, "work_function_eV": {"clean": 5.01, "with_it": 3.62}, "d_band_centre_of_the_bonded_atoms_when_clean_eV": -0.72, "moment_of_the_cell_μB": 2.11, "largest_move_of_a_slab_atom_Å": 0.25, "wavenumbers_cm-1": "246i 49 52 60 83 89 92 100 105 124 139 151 160 177 191 198 210 221 235 261 269 289 311 330 363 388 398 437 457 479 487 579 771 789 916 939 980 996 998 1020 1047 1063 1078 1101 1135 1159 1188 1213 1223 1259 1267 1329 1355 1365 1383 1397 1407 1409 1419 1419 1429 1435 1436 1440 1446 1449 1474 2612 2756 2877 2881 2886 2889 2899 2906 2970 2974 2977 3003 3024 3032 3035 3040 3083"}}, "notes": ["Whatever has over nine atoms other than H is in a wider cell than the rest. Each energy is taken against its own cell's clean slab."], "doubts": ["Some of these results are doubtful; see the notes after them."], "notes_on_the_results": {"doubts": ["Co(tmeda)Cl2* has a moment, but r²SCAN+rVV10 would make the whole slab a magnet. So that method ran without spin, and its energy includes rev-vdW-DF2's change with spin, of -0.65 eV.", "Co(tmeda)Cl2* has a moment in RPBE that differs from rev-vdW-DF2's by over 2 μB, so that energy may include the slab's own magnetism.", "Co(tmeda)Cl* has a moment, but r²SCAN+rVV10 would make the whole slab a magnet. So that method ran without spin, and its energy includes rev-vdW-DF2's change with spin, of -0.22 eV.", "The top has a moment, but r²SCAN+rVV10 would make the whole slab a magnet. So that method ran without spin, and its energy includes rev-vdW-DF2's change with spin, of -0.28 eV."]}, "run_times": ["a search for a fragment's poses with the learned potential PET-MAD (139 atoms): 1,098 s on 16 vCPUs (AMD EPYC).", "a search for a step's saddles with the learned potential PET-MAD (140 atoms): 9,683 s on 16 vCPUs (Intel Xeon).", "rev-vdW-DF2 search for a saddle and its ends in our DFT code, with the learned potential PET-MAD choosing the steps (140 atoms): 18,606 s on 16 vCPUs (AMD EPYC).", "rev-vdW-DF2 relaxation of a slab in our DFT code (112 atoms): 90 s on 16 vCPUs (AMD EPYC).", "rev-vdW-DF2 single point on a slab in our DFT code, with a search for lower electronic states, 4 runs (112 to 140 atoms): 39 to 1,144 s each on 16 vCPUs (AMD EPYC).", "r²SCAN+rVV10 single point on a slab in our DFT code, with a search for lower electronic states, 2 runs (112 to 140 atoms): 161 to 229 s each on 16 vCPUs (AMD EPYC).", "optB88-vdW single point on a slab in our DFT code, with a search for lower electronic states, 2 runs (112 to 140 atoms): 59 to 1,687 s each on 16 vCPUs (AMD EPYC, Intel Xeon).", "RPBE single point on a slab in our DFT code, with a search for lower electronic states, 2 runs (112 to 140 atoms): 37 to 1,260 s each on 16 vCPUs (AMD EPYC).", "searches for saddles and their ends with a learned potential, and not DFT (140 atoms): 44 s on one shared H100.", "rev-vdW-DF2 force constants of an adsorbate by finite differences in our DFT code, 5 runs (140 atoms): 1,268 to 3,771 s each on 16 vCPUs (AMD EPYC, Intel Xeon)."]}